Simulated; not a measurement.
{"material": "amorphous Y₀.₇La₀.₃O₁.₅ on 4H-SiC", "family": "amorphous insulators on GaN and silicon carbide", "design": {"channel": "4H-SiC", "host": "Y", "guest": "La", "share": 0.3, "nitrogen": 0}, "what": "one periodic stack of partly crystallised Y₀.₇La₀.₃O₁.₅ and 4H-SiC(0001), with two interfaces", "formula": "La11Y25C120H24O66Si120", "method": "Quenched from the melt with the learned potential PET-MAD, and partly relaxed in r²SCAN with the channel's inner planes held. The barriers use this stack's line-up, HSE06 edges for the channel, and dielectric-dependent PBE0 edges for the vibrating glass. The channel is two mirrored halves, whose backs are capped with hydrogen and face each other across a gap.", "check_against_measurements": {"summary": "Barriers for holes were compared with 18 photoemission values from three groups, mostly of simple oxides on GaN. A change of insulator within one group's values was 0.63 eV off, against 1.03 eV for predicting no change, but among the metal oxides alone it was hardly better than predicting no change. Barriers for electrons failed the same check (1.6 eV off, no better than no change), and oxynitrides, the interface's own dipole and the other properties are unchecked.", "properties": {"barrier for holes": {"bar": "missed, with an error in a change of 0.63 eV, where 0.5 was allowed and predicting no change gives 1.03", "least_change_taken_as_resolved": "0.65 eV"}}, "failed": {"barrier for electrons": "an error in a change of 1.63 eV, against a bar of 0.50 and 1.60 for predicting no change"}}, "known_limit": "Against 12 measured cases on GaN and SiC, ten of this method's conduction edges were within about 0.8 eV, as often high as low. MgO's was about 3 eV too low, and that of an oxide of Al and Ti 1.5 eV too high. So a change in the barrier for electrons between insulators was no better than predicting none.", "caveats": ["By our own rule, a cell is partly crystallised if its cations' strongest Bragg peak is over half a perfect crystal's. Glassy ones have 0.15 to 0.4 of it, and some lie between.", "The hybrid's gaps of these glasses can miss those of real films by about 2 eV either way. Silica's is 9.9 eV against a measured 8.9 (Afanas'ev and Stesmans, 2000), and MgO's barriers on GaN are 2.3 eV for holes and 0.1 for electrons, against a measured 1.2 and 2.8 (Supardan and colleagues, 2019)."], "caution": "Some of these results are doubtful; see the notes after them.", "quench_ps": 13.8, "partly_crystallised": true, "strongest_bragg_peak_of_the_cations": 0.684, "barriers_ev": {"electrons": 0.337, "holes": 1.956}, "r2scan_gap_at_one_k_point_ev": 1.255, "largest_force_left_ev_angstrom": 0.054, "structure_from_learned_potential": {"lattice_angstrom": [[9.228, 5.328, 0.0], [-9.228, 5.328, 0.0], [0.0, 0.0, 45.652]], "sites_fractional": [["Si", 0.9999, 0.4997, 0.592], ["Si", 0.1671, 0.8348, 0.6013], ["Si", 0.0007, 0.0023, 0.6028], ["Si", 0.1689, 0.3358, 0.6018], ["Si", 0.3391, 0.6677, 0.6011], ["Si", 0.3342, 0.1736, 0.6013], ["Si", 0.5056, 0.5034, 0.5998], ["Si", 0.67, 0.8323, 0.6008], ["Si", 0.4973, 0.0024, 0.6005], ["Si", 0.6627, 0.3297, 0.6006], ["Si", 0.836, 0.6668, 0.6022], ["Si", 0.8262, 0.1641, 0.601], ["C", 0.1691, 0.668, 0.5872], ["C", 0.3306, 0.002, 0.587], ["C", 0.1648, 0.1683, 0.5874], ["C", 0.3344, 0.5005, 0.5869], ["C", 0.5023, 0.835, 0.5871], ["C", 0.5009, 0.3348, 0.5861], ["C", 0.6724, 0.6688, 0.5864], ["C", 0.8348, 0.0014, 0.5875], ["C", 0.6644, 0.1661, 0.586], ["C", 0.8325, 0.4998, 0.5867], ["C", 0.0007, 0.8349, 0.588], ["C", 0.9989, 0.3315, 0.5872], ["Si", 0.168, 0.6679, 0.5446], ["Si", 0.3327, 0.0009, 0.5456], ["Si", 0.1663, 0.1667, 0.5458], ["Si", 0.3337, 0.4998, 0.5455], ["Si", 0.5009, 0.8336, 0.5456], ["Si", 0.4996, 0.333, 0.5452], ["Si", 0.668, 0.6675, 0.5453], ["Si", 0.8335, 0.9999, 0.5458], ["Si", 0.6656, 0.1659, 0.5451], ["Si", 0.8321, 0.5001, 0.5445], ["Si", 1.0, 0.8345, 0.546], ["Si", 0.9997, 0.3319, 0.5447], ["C", 0.1667, 0.5, 0.5315], ["C", 0.3333, 0.8333, 0.5315], ["C", 0.1667, 1.0, 0.5315], ["C", 0.3333, 0.3333, 0.5315], ["C", 0.5, 0.6667, 0.5315], ["C", 0.5, 0.1667, 0.5315], ["C", 0.6667, 0.5, 0.5315], ["C", 0.8333, 0.8333, 0.5315], ["C", 0.6667, 1.0, 0.5315], ["C", 0.8333, 0.3333, 0.5315], ["C", 0.0, 0.6667, 0.5315], ["C", 0.0, 0.1667, 0.5315], ["Si", 0.1667, 0.5, 0.49], ["Si", 0.3333, 0.8333, 0.49], ["Si", 0.1667, 1.0, 0.49], ["Si", 0.3333, 0.3333, 0.49], ["Si", 0.5, 0.6667, 0.49], ["Si", 0.5, 0.1667, 0.49], ["Si", 0.6667, 0.5, 0.49], ["Si", 0.8333, 0.8333, 0.49], ["Si", 0.6667, 1.0, 0.49], ["Si", 0.8333, 0.3333, 0.49], ["Si", 0.0, 0.6667, 0.49], ["Si", 0.0, 0.1667, 0.49], ["C", 0.1667, 0.6667, 0.4762], ["C", 0.3333, 0.0, 0.4762], ["C", 0.1667, 0.1667, 0.4762], ["C", 0.3333, 0.5, 0.4762], ["C", 0.5, 0.8333, 0.4762], ["C", 0.5, 0.3333, 0.4762], ["C", 0.6667, 0.6667, 0.4762], ["C", 0.8333, 0.0, 0.4762], ["C", 0.6667, 0.1667, 0.4762], ["C", 0.8333, 0.5, 0.4762], ["C", 0.0, 0.8333, 0.4762], ["C", 0.0, 0.3333, 0.4762], ["Si", 0.1667, 0.6667, 0.4348], ["Si", 0.3333, 0.0, 0.4348], ["Si", 0.1667, 0.1667, 0.4348], ["Si", 0.3333, 0.5, 0.4348], ["Si", 0.5, 0.8333, 0.4348], ["Si", 0.5, 0.3333, 0.4348], ["Si", 0.6667, 0.6667, 0.4348], ["Si", 0.8333, 0.0, 0.4348], ["Si", 0.6667, 0.1667, 0.4348], ["Si", 0.8333, 0.5, 0.4348], ["Si", 0.0, 0.8333, 0.4348], ["Si", 0.0, 0.3333, 0.4348], ["C", 1.0, 0.5, 0.4212], ["C", 0.1667, 0.8333, 0.4212], ["C", 0.0, 0.0, 0.4212], ["C", 0.1667, 0.3333, 0.4212], ["C", 0.3333, 0.6667, 0.4212], ["C", 0.3333, 0.1667, 0.4212], ["C", 0.5, 0.5, 0.4212], ["C", 0.6667, 0.8333, 0.4212], ["C", 0.5, 1.0, 0.4212], ["C", 0.6667, 0.3333, 0.4212], ["C", 0.8333, 0.6667, 0.4212], ["C", 0.8333, 0.1667, 0.4212], ["Si", 1.0, 0.5, 0.3797], ["Si", 0.1667, 0.8333, 0.3797], ["Si", 0.0, 0.0, 0.3797], ["Si", 0.1667, 0.3333, 0.3797], ["Si", 0.3333, 0.6667, 0.3797], ["Si", 0.3333, 0.1667, 0.3797], ["Si", 0.5, 0.5, 0.3797], ["Si", 0.6667, 0.8333, 0.3797], ["Si", 0.5, 1.0, 0.3797], ["Si", 0.6667, 0.3333, 0.3797], ["Si", 0.8333, 0.6667, 0.3797], ["Si", 0.8333, 0.1667, 0.3797], ["C", 0.1667, 0.6667, 0.3659], ["C", 0.3333, 0.0, 0.3659], ["C", 0.1667, 0.1667, 0.3659], ["C", 0.3333, 0.5, 0.3659], ["C", 0.5, 0.8333, 0.3659], ["C", 0.5, 0.3333, 0.3659], ["C", 0.6667, 0.6667, 0.3659], ["C", 0.8333, 0.0, 0.3659], ["C", 0.6667, 0.1667, 0.3659], ["C", 0.8333, 0.5, 0.3659], ["C", 0.0, 0.8333, 0.3659], ["C", 0.0, 0.3333, 0.3659], ["H", 0.1667, 0.6667, 0.3424], ["H", 0.3333, 0.0, 0.3424], ["H", 0.1667, 0.1667, 0.3424], ["H", 0.3333, 0.5, 0.3424], ["H", 0.5, 0.8333, 0.3424], ["H", 0.5, 0.3333, 0.3424], ["H", 0.6667, 0.6667, 0.3424], ["H", 0.8333, 0.0, 0.3424], ["H", 0.6667, 0.1667, 0.3424], ["H", 0.8333, 0.5, 0.3424], ["H", 0.0, 0.8333, 0.3424], ["H", 0.0, 0.3333, 0.3424], ["Si", 0.0008, 0.5008, 0.0027], ["Si", 0.1618, 0.8334, 0.0002], ["Si", 0.9997, 0.0045, 0.9992], ["Si", 0.1688, 0.3342, 1.0], ["Si", 0.3339, 0.67, 0.0011], ["Si", 0.335, 0.1655, 0.9988], ["Si", 0.5012, 0.4993, 0.9991], ["Si", 0.6691, 0.8349, 0.9986], ["Si", 0.4963, 0.9963, 0.0002], ["Si", 0.6697, 0.3351, 0.0001], ["Si", 0.8339, 0.6666, 0.9991], ["Si", 0.8302, 0.1643, 0.999], ["C", 0.1668, 0.6683, 0.0146], ["C", 0.3311, 0.9982, 0.014], ["C", 0.1686, 0.168, 0.0134], ["C", 0.3346, 0.5017, 0.0135], ["C", 0.5019, 0.8333, 0.0142], ["C", 0.5014, 0.3338, 0.0136], ["C", 0.6671, 0.6666, 0.0129], ["C", 0.8329, 0.0014, 0.0139], ["C", 0.6651, 0.1655, 0.0133], ["C", 0.8342, 0.5017, 0.0145], ["C", 0.9971, 0.8351, 0.0136], ["C", 0.999, 0.3312, 0.0134], ["Si", 0.1665, 0.6671, 0.0556], ["Si", 0.3329, 0.9999, 0.0549], ["Si", 0.1671, 0.1667, 0.0547], ["Si", 0.3339, 0.5002, 0.0549], ["Si", 0.5008, 0.8333, 0.0551], ["Si", 0.5001, 0.3334, 0.0548], ["Si", 0.6668, 0.6668, 0.0545], ["Si", 0.833, 0.0001, 0.0548], ["Si", 0.6661, 0.1661, 0.0548], ["Si", 0.8335, 0.5006, 0.0555], ["Si", 0.9992, 0.834, 0.0548], ["Si", 0.9995, 0.3327, 0.0551], ["C", 0.1667, 0.5, 0.0688], ["C", 0.3333, 0.8333, 0.0688], ["C", 0.1667, 1.0, 0.0688], ["C", 0.3333, 0.3333, 0.0688], ["C", 0.5, 0.6667, 0.0688], ["C", 0.5, 0.1667, 0.0688], ["C", 0.6667, 0.5, 0.0688], ["C", 0.8333, 0.8333, 0.0688], ["C", 0.6667, 1.0, 0.0688], ["C", 0.8333, 0.3333, 0.0688], ["C", 0.0, 0.6667, 0.0688], ["C", 0.0, 0.1667, 0.0688], ["Si", 0.1667, 0.5, 0.1103], ["Si", 0.3333, 0.8333, 0.1103], ["Si", 0.1667, 1.0, 0.1103], ["Si", 0.3333, 0.3333, 0.1103], ["Si", 0.5, 0.6667, 0.1103], ["Si", 0.5, 0.1667, 0.1103], ["Si", 0.6667, 0.5, 0.1103], ["Si", 0.8333, 0.8333, 0.1103], ["Si", 0.6667, 1.0, 0.1103], ["Si", 0.8333, 0.3333, 0.1103], ["Si", 0.0, 0.6667, 0.1103], ["Si", 0.0, 0.1667, 0.1103], ["C", 0.1667, 0.6667, 0.1241], ["C", 0.3333, 0.0, 0.1241], ["C", 0.1667, 0.1667, 0.1241], ["C", 0.3333, 0.5, 0.1241], ["C", 0.5, 0.8333, 0.1241], ["C", 0.5, 0.3333, 0.1241], ["C", 0.6667, 0.6667, 0.1241], ["C", 0.8333, 0.0, 0.1241], ["C", 0.6667, 0.1667, 0.1241], ["C", 0.8333, 0.5, 0.1241], ["C", 0.0, 0.8333, 0.1241], ["C", 0.0, 0.3333, 0.1241], ["Si", 0.1667, 0.6667, 0.1655], ["Si", 0.3333, 0.0, 0.1655], ["Si", 0.1667, 0.1667, 0.1655], ["Si", 0.3333, 0.5, 0.1655], ["Si", 0.5, 0.8333, 0.1655], ["Si", 0.5, 0.3333, 0.1655], ["Si", 0.6667, 0.6667, 0.1655], ["Si", 0.8333, 0.0, 0.1655], ["Si", 0.6667, 0.1667, 0.1655], ["Si", 0.8333, 0.5, 0.1655], ["Si", 0.0, 0.8333, 0.1655], ["Si", 0.0, 0.3333, 0.1655], ["C", 1.0, 0.5, 0.1791], ["C", 0.1667, 0.8333, 0.1791], ["C", 0.0, 0.0, 0.1791], ["C", 0.1667, 0.3333, 0.1791], ["C", 0.3333, 0.6667, 0.1791], ["C", 0.3333, 0.1667, 0.1791], ["C", 0.5, 0.5, 0.1791], ["C", 0.6667, 0.8333, 0.1791], ["C", 0.5, 1.0, 0.1791], ["C", 0.6667, 0.3333, 0.1791], ["C", 0.8333, 0.6667, 0.1791], ["C", 0.8333, 0.1667, 0.1791], ["Si", 1.0, 0.5, 0.2206], ["Si", 0.1667, 0.8333, 0.2206], ["Si", 0.0, 0.0, 0.2206], ["Si", 0.1667, 0.3333, 0.2206], ["Si", 0.3333, 0.6667, 0.2206], ["Si", 0.3333, 0.1667, 0.2206], ["Si", 0.5, 0.5, 0.2206], ["Si", 0.6667, 0.8333, 0.2206], ["Si", 0.5, 1.0, 0.2206], ["Si", 0.6667, 0.3333, 0.2206], ["Si", 0.8333, 0.6667, 0.2206], ["Si", 0.8333, 0.1667, 0.2206], ["C", 0.1667, 0.6667, 0.2344], ["C", 0.3333, 0.0, 0.2344], ["C", 0.1667, 0.1667, 0.2344], ["C", 0.3333, 0.5, 0.2344], ["C", 0.5, 0.8333, 0.2344], ["C", 0.5, 0.3333, 0.2344], ["C", 0.6667, 0.6667, 0.2344], ["C", 0.8333, 0.0, 0.2344], ["C", 0.6667, 0.1667, 0.2344], ["C", 0.8333, 0.5, 0.2344], ["C", 0.0, 0.8333, 0.2344], ["C", 0.0, 0.3333, 0.2344], ["H", 0.1667, 0.6667, 0.2579], ["H", 0.3333, 0.0, 0.2579], ["H", 0.1667, 0.1667, 0.2579], ["H", 0.3333, 0.5, 0.2579], ["H", 0.5, 0.8333, 0.2579], ["H", 0.5, 0.3333, 0.2579], ["H", 0.6667, 0.6667, 0.2579], ["H", 0.8333, 0.0, 0.2579], ["H", 0.6667, 0.1667, 0.2579], ["H", 0.8333, 0.5, 0.2579], ["H", 0.0, 0.8333, 0.2579], ["H", 0.0, 0.3333, 0.2579], ["Y", 0.5099, 0.3208, 0.9349], ["O", 0.4936, 0.4918, 0.9632], ["O", 0.3573, 0.6792, 0.9006], ["O", 0.0545, 0.4797, 0.7942], ["Y", 0.6351, 0.478, 0.741], ["O", 0.804, 0.1546, 0.9002], ["O", 0.6791, 0.8433, 0.9633], ["Y", 0.8127, 0.7868, 0.671], ["O", 0.9018, 0.9746, 0.8043], ["O", 0.0269, 0.5981, 0.6972], ["Y", 0.5454, 0.6977, 0.8702], ["O", 0.4905, 0.006, 0.6358], ["O", 0.7609, 0.738, 0.8482], ["Y", 0.9679, 0.711, 0.8594], ["Y", 0.8463, 0.4703, 0.7995], ["O", 0.3758, 0.9765, 0.8065], ["O", 0.3473, 0.1659, 0.9638], ["La", 0.0047, 0.2491, 0.8066], ["O", 0.1527, 0.9677, 0.8535], ["O", 0.0779, 0.4497, 0.9163], ["O", 0.6014, 0.6545, 0.7631], ["Y", 0.4116, 0.5011, 0.7974], ["O", 0.4236, 0.721, 0.7945], ["O", 0.1813, 0.7056, 0.8489], ["O", 0.9781, 0.7121, 0.9078], ["O", 0.3085, 0.9085, 0.6947], ["O", 0.6656, 0.3305, 0.6355], ["O", 0.7811, 0.9894, 0.6934], ["O", 0.2658, 0.2474, 0.81], ["O", 0.0118, 0.8878, 0.6962], ["La", 0.5612, 0.9047, 0.668], ["O", 0.0175, 0.0555, 0.9031], ["O", 0.5666, 0.8881, 0.8495], ["O", 0.1874, 0.9787, 0.7534], ["O", 0.1689, 0.8258, 0.6371], ["La", 0.3751, 0.4179, 0.6718], ["O", 0.2151, 0.7046, 0.7499], ["O", 0.7089, 0.8444, 0.9043], ["O", 0.8431, 0.6577, 0.6378], ["Y", 0.2188, 0.7025, 0.6709], ["Y", 0.1655, 0.5145, 0.8702], ["Y", 0.4909, 0.2379, 0.8035], ["Y", 0.7725, 0.7309, 0.7995], ["O", 0.0015, 0.0025, 0.6396], ["Y", 0.4386, 0.7161, 0.7429], ["O", 0.5513, 0.9612, 0.7448], ["O", 0.3278, 0.6774, 0.9654], ["O", 0.6408, 0.2605, 0.7183], ["La", 0.0826, 0.4544, 0.7315], ["O", 0.3859, 0.6686, 0.6963], ["O", 0.3625, 0.5155, 0.8463], ["O", 0.678, 0.8287, 0.6369], ["La", 0.3738, 0.9428, 0.8611], ["O", 0.8834, 0.4767, 0.8492], ["O", 0.0793, 0.2803, 0.8576], ["O", 0.9957, 0.0153, 0.9638], ["O", 0.1616, 0.338, 0.6377], ["Y", 0.7638, 0.1371, 0.7278], ["O", 0.8269, 0.1624, 0.963], ["Y", 0.2182, 0.7119, 0.7983], ["O", 0.6877, 0.3511, 0.9649], ["Y", 0.302, 0.8286, 0.9353], ["Y", 0.329, 0.5175, 0.9356], ["O", 0.9792, 0.7283, 0.8077], ["O", 0.8597, 0.5875, 0.7557], ["O", 0.6248, 0.4803, 0.8035], ["La", 0.6095, 0.9873, 0.801], ["La", 0.1325, 0.9862, 0.8032], ["O", 0.169, 0.3408, 0.9644], ["Y", 0.6499, 0.9927, 0.9312], ["O", 0.3309, 0.1893, 0.6367], ["La", 0.8548, 0.0123, 0.8647], ["Y", 0.8919, 0.5114, 0.9347], ["Y", 0.8888, 0.8443, 0.9312], ["La", 0.197, 0.209, 0.7394], ["O", 0.3431, 0.6728, 0.6365], ["O", 0.8198, 0.1651, 0.6363], ["O", 0.4875, 0.9791, 0.9648], ["Y", 0.056, 0.7678, 0.7299], ["O", 0.462, 0.0036, 0.908], ["O", 0.1502, 0.8231, 0.965], ["O", 0.6758, 0.5712, 0.6969], ["O", 0.3771, 0.3824, 0.9062], ["O", 0.1557, 0.318, 0.7002], ["La", 0.7799, 0.4221, 0.6765], ["Y", 0.421, 0.0823, 0.7295], ["O", 0.8384, 0.6601, 0.9633], ["O", 0.896, 0.2996, 0.6958], ["Y", 0.9749, 0.1831, 0.6679], ["O", 0.5164, 0.5136, 0.6347], ["O", 0.9573, 0.2147, 0.755], ["Y", 0.208, 0.0125, 0.6671], ["O", 0.5005, 0.2054, 0.8526], ["O", 0.4366, 0.2747, 0.758], ["O", 0.7082, 0.3934, 0.9073], ["La", 0.268, 0.2393, 0.8657], ["O", 0.2881, 0.46, 0.7564], ["Y", 0.0021, 0.215, 0.9302], ["O", 0.6844, 0.2403, 0.7883], ["O", 0.3279, 0.1905, 0.7003], ["O", 0.7945, 0.158, 0.8338], ["Y", 0.7269, 0.2742, 0.87]]}, "structure_after_r2scan": {"lattice_angstrom": [[9.228, 5.328, 0.0], [-9.228, 5.328, 0.0], [0.0, 0.0, 45.652]], "sites_fractional": [["Si", 0.9993, 0.4991, 0.592], ["Si", 0.1662, 0.8334, 0.6009], ["Si", 0.0001, 0.0009, 0.6024], ["Si", 0.1677, 0.3347, 0.6016], ["Si", 0.3383, 0.6671, 0.6007], ["Si", 0.3334, 0.1721, 0.6013], ["Si", 0.5041, 0.5028, 0.5999], ["Si", 0.6695, 0.8322, 0.6005], ["Si", 0.4979, 0.0018, 0.6005], ["Si", 0.6622, 0.3293, 0.6002], ["Si", 0.835, 0.6657, 0.6018], ["Si", 0.8268, 0.1652, 0.6005], ["C", 0.1686, 0.6672, 0.5868], ["C", 0.331, 0.0013, 0.5871], ["C", 0.1646, 0.1674, 0.5873], ["C", 0.3336, 0.4998, 0.5868], ["C", 0.5021, 0.8346, 0.5869], ["C", 0.4998, 0.3343, 0.5861], ["C", 0.6708, 0.6678, 0.5863], ["C", 0.8345, 0.0012, 0.5873], ["C", 0.6641, 0.1657, 0.5858], ["C", 0.832, 0.499, 0.5865], ["C", 0.0, 0.8338, 0.5877], ["C", 0.9992, 0.3317, 0.5867], ["Si", 0.1677, 0.6674, 0.5445], ["Si", 0.3327, 0.0009, 0.5457], ["Si", 0.1664, 0.1666, 0.5459], ["Si", 0.3337, 0.4996, 0.5456], ["Si", 0.501, 0.8335, 0.5456], ["Si", 0.4993, 0.3327, 0.5454], ["Si", 0.6678, 0.6673, 0.5454], ["Si", 0.8334, 0.9998, 0.5458], ["Si", 0.6654, 0.1657, 0.5452], ["Si", 0.8322, 0.4998, 0.5445], ["Si", 0.9998, 0.8343, 0.5459], ["Si", 0.9999, 0.3322, 0.5445], ["C", 0.1667, 0.5, 0.5315], ["C", 0.3333, 0.8333, 0.5315], ["C", 0.1667, 1.0, 0.5315], ["C", 0.3333, 0.3333, 0.5315], ["C", 0.5, 0.6667, 0.5315], ["C", 0.5, 0.1667, 0.5315], ["C", 0.6667, 0.5, 0.5315], ["C", 0.8333, 0.8333, 0.5315], ["C", 0.6667, 1.0, 0.5315], ["C", 0.8333, 0.3333, 0.5315], ["C", 0.0, 0.6667, 0.5315], ["C", 0.0, 0.1667, 0.5315], ["Si", 0.1667, 0.5, 0.49], ["Si", 0.3333, 0.8333, 0.49], ["Si", 0.1667, 1.0, 0.49], ["Si", 0.3333, 0.3333, 0.49], ["Si", 0.5, 0.6667, 0.49], ["Si", 0.5, 0.1667, 0.49], ["Si", 0.6667, 0.5, 0.49], ["Si", 0.8333, 0.8333, 0.49], ["Si", 0.6667, 1.0, 0.49], ["Si", 0.8333, 0.3333, 0.49], ["Si", 0.0, 0.6667, 0.49], ["Si", 0.0, 0.1667, 0.49], ["C", 0.1667, 0.6667, 0.4762], ["C", 0.3333, 0.0, 0.4762], ["C", 0.1667, 0.1667, 0.4762], ["C", 0.3333, 0.5, 0.4762], ["C", 0.5, 0.8333, 0.4762], ["C", 0.5, 0.3333, 0.4762], ["C", 0.6667, 0.6667, 0.4762], ["C", 0.8333, 0.0, 0.4762], ["C", 0.6667, 0.1667, 0.4762], ["C", 0.8333, 0.5, 0.4762], ["C", 0.0, 0.8333, 0.4762], ["C", 0.0, 0.3333, 0.4762], ["Si", 0.1667, 0.6667, 0.4348], ["Si", 0.3333, 0.0, 0.4348], ["Si", 0.1667, 0.1667, 0.4348], ["Si", 0.3333, 0.5, 0.4348], ["Si", 0.5, 0.8333, 0.4348], ["Si", 0.5, 0.3333, 0.4348], ["Si", 0.6667, 0.6667, 0.4348], ["Si", 0.8333, 0.0, 0.4348], ["Si", 0.6667, 0.1667, 0.4348], ["Si", 0.8333, 0.5, 0.4348], ["Si", 0.0, 0.8333, 0.4348], ["Si", 0.0, 0.3333, 0.4348], ["C", 1.0, 0.5, 0.4212], ["C", 0.1667, 0.8333, 0.4212], ["C", 0.0, 0.0, 0.4212], ["C", 0.1667, 0.3333, 0.4212], ["C", 0.3333, 0.6667, 0.4212], ["C", 0.3333, 0.1667, 0.4212], ["C", 0.5, 0.5, 0.4212], ["C", 0.6667, 0.8333, 0.4212], ["C", 0.5, 1.0, 0.4212], ["C", 0.6667, 0.3333, 0.4212], ["C", 0.8333, 0.6667, 0.4212], ["C", 0.8333, 0.1667, 0.4212], ["Si", 1.0, 0.5, 0.3797], ["Si", 0.1667, 0.8333, 0.3797], ["Si", 0.0, 0.0, 0.3797], ["Si", 0.1667, 0.3333, 0.3797], ["Si", 0.3333, 0.6667, 0.3797], ["Si", 0.3333, 0.1667, 0.3797], ["Si", 0.5, 0.5, 0.3797], ["Si", 0.6667, 0.8333, 0.3797], ["Si", 0.5, 1.0, 0.3797], ["Si", 0.6667, 0.3333, 0.3797], ["Si", 0.8333, 0.6667, 0.3797], ["Si", 0.8333, 0.1667, 0.3797], ["C", 0.1667, 0.6667, 0.3659], ["C", 0.3333, 0.0, 0.3659], ["C", 0.1667, 0.1667, 0.3659], ["C", 0.3333, 0.5, 0.3659], ["C", 0.5, 0.8333, 0.3659], ["C", 0.5, 0.3333, 0.3659], ["C", 0.6667, 0.6667, 0.3659], ["C", 0.8333, 0.0, 0.3659], ["C", 0.6667, 0.1667, 0.3659], ["C", 0.8333, 0.5, 0.3659], ["C", 0.0, 0.8333, 0.3659], ["C", 0.0, 0.3333, 0.3659], ["H", 0.1667, 0.6667, 0.3424], ["H", 0.3333, 0.0, 0.3424], ["H", 0.1667, 0.1667, 0.3424], ["H", 0.3333, 0.5, 0.3424], ["H", 0.5, 0.8333, 0.3424], ["H", 0.5, 0.3333, 0.3424], ["H", 0.6667, 0.6667, 0.3424], ["H", 0.8333, 0.0, 0.3424], ["H", 0.6667, 0.1667, 0.3424], ["H", 0.8333, 0.5, 0.3424], ["H", 0.0, 0.8333, 0.3424], ["H", 0.0, 0.3333, 0.3424], ["Si", 0.0012, 0.4993, 0.0089], ["Si", 0.1606, 0.833, 0.9998], ["Si", 0.9992, 0.0036, 0.9989], ["Si", 0.1694, 0.3328, 0.9998], ["Si", 0.3351, 0.6684, 0.0011], ["Si", 0.3342, 0.1637, 0.9985], ["Si", 0.5011, 0.4983, 0.999], ["Si", 0.6688, 0.8335, 0.9985], ["Si", 0.4958, 0.9946, 1.0], ["Si", 0.6681, 0.3321, 0.9998], ["Si", 0.8338, 0.6669, 0.9988], ["Si", 0.8279, 0.1615, 0.9987], ["C", 0.1672, 0.6679, 0.0145], ["C", 0.3305, 0.9966, 0.0136], ["C", 0.1683, 0.1669, 0.0131], ["C", 0.3343, 0.5003, 0.0134], ["C", 0.5016, 0.8321, 0.0141], ["C", 0.5012, 0.3325, 0.0133], ["C", 0.667, 0.6653, 0.0127], ["C", 0.8327, 0.0005, 0.0137], ["C", 0.6643, 0.1642, 0.0131], ["C", 0.8341, 0.5005, 0.0141], ["C", 0.9969, 0.8344, 0.0133], ["C", 0.9985, 0.3297, 0.0131], ["Si", 0.1675, 0.6678, 0.0563], ["Si", 0.3326, 0.9998, 0.0547], ["Si", 0.1675, 0.1665, 0.0545], ["Si", 0.3345, 0.4999, 0.0548], ["Si", 0.5011, 0.8331, 0.055], ["Si", 0.4997, 0.3327, 0.0546], ["Si", 0.6668, 0.6669, 0.0543], ["Si", 0.8326, 0.9996, 0.0546], ["Si", 0.6654, 0.1652, 0.0547], ["Si", 0.8327, 0.5004, 0.0561], ["Si", 0.9991, 0.8344, 0.0546], ["Si", 0.9994, 0.3314, 0.0558], ["C", 0.1667, 0.5, 0.0688], ["C", 0.3333, 0.8333, 0.0688], ["C", 0.1667, 1.0, 0.0688], ["C", 0.3333, 0.3333, 0.0688], ["C", 0.5, 0.6667, 0.0688], ["C", 0.5, 0.1667, 0.0688], ["C", 0.6667, 0.5, 0.0688], ["C", 0.8333, 0.8333, 0.0688], ["C", 0.6667, 1.0, 0.0688], ["C", 0.8333, 0.3333, 0.0688], ["C", 0.0, 0.6667, 0.0688], ["C", 0.0, 0.1667, 0.0688], ["Si", 0.1667, 0.5, 0.1103], ["Si", 0.3333, 0.8333, 0.1103], ["Si", 0.1667, 1.0, 0.1103], ["Si", 0.3333, 0.3333, 0.1103], ["Si", 0.5, 0.6667, 0.1103], ["Si", 0.5, 0.1667, 0.1103], ["Si", 0.6667, 0.5, 0.1103], ["Si", 0.8333, 0.8333, 0.1103], ["Si", 0.6667, 1.0, 0.1103], ["Si", 0.8333, 0.3333, 0.1103], ["Si", 0.0, 0.6667, 0.1103], ["Si", 0.0, 0.1667, 0.1103], ["C", 0.1667, 0.6667, 0.1241], ["C", 0.3333, 0.0, 0.1241], ["C", 0.1667, 0.1667, 0.1241], ["C", 0.3333, 0.5, 0.1241], ["C", 0.5, 0.8333, 0.1241], ["C", 0.5, 0.3333, 0.1241], ["C", 0.6667, 0.6667, 0.1241], ["C", 0.8333, 0.0, 0.1241], ["C", 0.6667, 0.1667, 0.1241], ["C", 0.8333, 0.5, 0.1241], ["C", 0.0, 0.8333, 0.1241], ["C", 0.0, 0.3333, 0.1241], ["Si", 0.1667, 0.6667, 0.1655], ["Si", 0.3333, 0.0, 0.1655], ["Si", 0.1667, 0.1667, 0.1655], ["Si", 0.3333, 0.5, 0.1655], ["Si", 0.5, 0.8333, 0.1655], ["Si", 0.5, 0.3333, 0.1655], ["Si", 0.6667, 0.6667, 0.1655], ["Si", 0.8333, 0.0, 0.1655], ["Si", 0.6667, 0.1667, 0.1655], ["Si", 0.8333, 0.5, 0.1655], ["Si", 0.0, 0.8333, 0.1655], ["Si", 0.0, 0.3333, 0.1655], ["C", 1.0, 0.5, 0.1791], ["C", 0.1667, 0.8333, 0.1791], ["C", 0.0, 0.0, 0.1791], ["C", 0.1667, 0.3333, 0.1791], ["C", 0.3333, 0.6667, 0.1791], ["C", 0.3333, 0.1667, 0.1791], ["C", 0.5, 0.5, 0.1791], ["C", 0.6667, 0.8333, 0.1791], ["C", 0.5, 1.0, 0.1791], ["C", 0.6667, 0.3333, 0.1791], ["C", 0.8333, 0.6667, 0.1791], ["C", 0.8333, 0.1667, 0.1791], ["Si", 1.0, 0.5, 0.2206], ["Si", 0.1667, 0.8333, 0.2206], ["Si", 0.0, 0.0, 0.2206], ["Si", 0.1667, 0.3333, 0.2206], ["Si", 0.3333, 0.6667, 0.2206], ["Si", 0.3333, 0.1667, 0.2206], ["Si", 0.5, 0.5, 0.2206], ["Si", 0.6667, 0.8333, 0.2206], ["Si", 0.5, 1.0, 0.2206], ["Si", 0.6667, 0.3333, 0.2206], ["Si", 0.8333, 0.6667, 0.2206], ["Si", 0.8333, 0.1667, 0.2206], ["C", 0.1667, 0.6667, 0.2344], ["C", 0.3333, 0.0, 0.2344], ["C", 0.1667, 0.1667, 0.2344], ["C", 0.3333, 0.5, 0.2344], ["C", 0.5, 0.8333, 0.2344], ["C", 0.5, 0.3333, 0.2344], ["C", 0.6667, 0.6667, 0.2344], ["C", 0.8333, 0.0, 0.2344], ["C", 0.6667, 0.1667, 0.2344], ["C", 0.8333, 0.5, 0.2344], ["C", 0.0, 0.8333, 0.2344], ["C", 0.0, 0.3333, 0.2344], ["H", 0.1667, 0.6667, 0.2579], ["H", 0.3333, 0.0, 0.2579], ["H", 0.1667, 0.1667, 0.2579], ["H", 0.3333, 0.5, 0.2579], ["H", 0.5, 0.8333, 0.2579], ["H", 0.5, 0.3333, 0.2579], ["H", 0.6667, 0.6667, 0.2579], ["H", 0.8333, 0.0, 0.2579], ["H", 0.6667, 0.1667, 0.2579], ["H", 0.8333, 0.5, 0.2579], ["H", 0.0, 0.8333, 0.2579], ["H", 0.0, 0.3333, 0.2579], ["Y", 0.5078, 0.3186, 0.9352], ["O", 0.4928, 0.4897, 0.9629], ["O", 0.3551, 0.6728, 0.9006], ["O", 0.0462, 0.4684, 0.7932], ["Y", 0.6258, 0.4659, 0.7412], ["O", 0.8022, 0.1483, 0.9001], ["O", 0.6775, 0.8399, 0.9631], ["Y", 0.8052, 0.7764, 0.6707], ["O", 0.8944, 0.9634, 0.8032], ["O", 0.0166, 0.5871, 0.6968], ["Y", 0.5426, 0.6881, 0.8703], ["O", 0.4918, 0.0029, 0.6358], ["O", 0.7555, 0.7292, 0.8471], ["Y", 0.9598, 0.7006, 0.8587], ["Y", 0.8375, 0.4569, 0.7994], ["O", 0.3682, 0.9644, 0.8062], ["O", 0.3452, 0.1625, 0.9634], ["La", 0.0036, 0.241, 0.8059], ["O", 0.1458, 0.9566, 0.8535], ["O", 0.07, 0.4464, 0.917], ["O", 0.5933, 0.644, 0.7629], ["Y", 0.4067, 0.4928, 0.7975], ["O", 0.4143, 0.7101, 0.7937], ["O", 0.1728, 0.692, 0.8486], ["O", 0.9691, 0.7047, 0.907], ["O", 0.3064, 0.8978, 0.6937], ["O", 0.6628, 0.3305, 0.6351], ["O", 0.7722, 0.9775, 0.6925], ["O", 0.2595, 0.2363, 0.8102], ["O", 0.0064, 0.8768, 0.6954], ["La", 0.5483, 0.8893, 0.6679], ["O", 0.0178, 0.0505, 0.9027], ["O", 0.562, 0.8764, 0.8489], ["O", 0.1783, 0.9647, 0.753], ["O", 0.1656, 0.8207, 0.6367], ["La", 0.3697, 0.4048, 0.6713], ["O", 0.2063, 0.6936, 0.7495], ["O", 0.7077, 0.8371, 0.904], ["O", 0.8411, 0.6557, 0.6373], ["Y", 0.2084, 0.691, 0.6704], ["Y", 0.1655, 0.5072, 0.8706], ["Y", 0.484, 0.2272, 0.8036], ["Y", 0.7691, 0.7208, 0.7982], ["O", 0.0005, 0.999, 0.6391], ["Y", 0.4303, 0.7045, 0.7429], ["O", 0.5458, 0.9479, 0.7443], ["O", 0.3255, 0.6741, 0.9653], ["O", 0.6338, 0.2457, 0.7177], ["La", 0.0799, 0.4431, 0.7307], ["O", 0.3655, 0.6462, 0.6967], ["O", 0.358, 0.5095, 0.846], ["O", 0.6775, 0.8289, 0.6365], ["La", 0.3679, 0.9292, 0.8608], ["O", 0.8695, 0.466, 0.8485], ["O", 0.0758, 0.2724, 0.8579], ["O", 0.9949, 0.0135, 0.9634], ["O", 0.1576, 0.335, 0.6374], ["Y", 0.7588, 0.1245, 0.7271], ["O", 0.8268, 0.1621, 0.9627], ["Y", 0.2087, 0.7003, 0.7978], ["O", 0.6894, 0.3504, 0.9646], ["Y", 0.3032, 0.8266, 0.9357], ["Y", 0.3278, 0.5135, 0.936], ["O", 0.9749, 0.7175, 0.8076], ["O", 0.8489, 0.5831, 0.7565], ["O", 0.618, 0.4684, 0.8028], ["La", 0.6046, 0.9773, 0.8004], ["La", 0.1276, 0.9752, 0.8031], ["O", 0.1657, 0.3392, 0.9642], ["Y", 0.649, 0.9872, 0.9311], ["O", 0.3276, 0.1841, 0.6367], ["La", 0.8501, 0.0038, 0.8644], ["Y", 0.8862, 0.5058, 0.933], ["Y", 0.8893, 0.8408, 0.9312], ["La", 0.1906, 0.1952, 0.7391], ["O", 0.3407, 0.6733, 0.6362], ["O", 0.825, 0.1729, 0.6357], ["O", 0.4875, 0.9776, 0.9645], ["Y", 0.0443, 0.7546, 0.7298], ["O", 0.463, 0.9963, 0.9074], ["O", 0.1459, 0.8146, 0.9646], ["O", 0.6675, 0.5578, 0.697], ["O", 0.3706, 0.3758, 0.9065], ["O", 0.1491, 0.3016, 0.6996], ["La", 0.7707, 0.4078, 0.6769], ["Y", 0.415, 0.069, 0.7297], ["O", 0.8388, 0.6563, 0.9631], ["O", 0.8912, 0.2883, 0.6956], ["Y", 0.9689, 0.172, 0.6672], ["O", 0.5128, 0.5141, 0.635], ["O", 0.952, 0.2025, 0.7543], ["Y", 0.2045, 0.0036, 0.6667], ["O", 0.4947, 0.191, 0.8522], ["O", 0.4295, 0.2598, 0.758], ["O", 0.703, 0.3884, 0.9065], ["La", 0.259, 0.2242, 0.8665], ["O", 0.2819, 0.4465, 0.7567], ["Y", 0.0009, 0.2102, 0.9299], ["O", 0.6751, 0.2286, 0.7871], ["O", 0.3235, 0.1772, 0.7004], ["O", 0.791, 0.1514, 0.8333], ["Y", 0.7192, 0.2632, 0.8698]]}, "definitions": "The barrier for holes is the channel's valence edge less the insulator's, and that for electrons is the insulator's conduction edge less the channel's. By our own rule, the glass's valence edge passes over one filled level for every 20 anions, which in oxides usually puts it 0.2 to 0.7 eV under the highest, and with nitrogen can put it further. Its conduction edge passes over up to as many empty levels that are spread over fewer than ten atoms.", "notes_on_the_results": {"caveats": ["Half or more of this design's stacks partly crystallised, so its mean barriers aren't those of a wholly amorphous insulator."]}, "run_times": ["r²SCAN and HSE06 on the channel's crystal (8 atoms): 8 s on 16 vCPUs (Intel Xeon).", "melt, quench and vibrations of the glass with PET-MAD, 6 runs (100 atoms): 832 to 2,597 s each on 4 vCPUs (AMD EPYC, Intel Xeon).", "r²SCAN relaxation of the glass in the DFT code, 6 runs (100 atoms): 227 to 1,230 s each on 16 vCPUs (AMD EPYC, Intel Xeon).", "levels of the glass in the DFT code, once with HSE06 and twice with dielectric-dependent PBE0, 6 runs (100 atoms): 257 to 432 s each on 16 vCPUs (AMD EPYC, Intel Xeon).", "melt and quench of the insulator on the channel with PET-MAD, 10 runs (270 atoms): 1,008 to 3,319 s each on 16 vCPUs (AMD EPYC).", "r²SCAN relaxation of the stack in the DFT code, 10 runs (366 atoms): 170 to 353 s each on 16 vCPUs (AMD EPYC, Intel Xeon)."]}